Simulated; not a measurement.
{"property": "core-level binding energies and their shifts (XPS)", "surface": "bare Cu(111)", "species": "What this step leaves on the surface.", "step": "Further dissociation, on bare Cu(111): first SiH₄ dissociates at its bond to H; then the fragment gives H to the face; and in this step the fragment gives H to the face", "equation": "SiH₂* → SiH* + H*", "notation": "A star marks what is bound to the surface.", "molecules": ["SiH₄, silane"], "structure_from": "r²SCAN+rVV10 in our DFT code relaxed it, after a search with a learned potential. In that functional the step's energy is -0.16 eV, where a negative one is downhill. That doesn't show that the step occurs, and the product may have lower forms.", "series": ["Core levels after a step on several surfaces: first SiH₄ dissociates at its bond to H; then the fragment gives H to the face; and in this step the fragment gives H to the face, changing the surface", "Core levels after a step on bare Cu(111): SiH₄ loses one H after another, the first as it arrives from the gas, changing the number of ligands already lost"], "slab": "The slab was cut from the bulk crystal, with 4 atomic layers. The lowest 2 are held at the bulk's places. Here its cell has 64 Cu, Si and 4 H in all, on 0.88 nm², which makes 1.14 of the added species per nm².", "definition": "A binding energy is the energy that takes one electron out of that atom's core shell, with the other electrons relaxed and the nuclei held, as in the main line of an X-ray photoelectron spectrum (XPS). It counts from the Fermi level. For a shift from a gas, the clean face's work function is added. A shift is this line less the other, so that a positive one is a higher binding energy. Its initial-state part is the change in the depth of the shell's Kohn–Sham level without a hole, and its final-state part is the rest, which is negative where the hole is better screened. Satellites, multiplets and vibrations are left out.", "method": "Plane-wave PAW DFT in VASP 6.6.1, in r²SCAN, RPBE and PBEsol, all on that one structure, with a cutoff of 450 eV, real-space projectors, Gaussian smearing of 0.15 eV, a shifted 4×4 mesh, and the Coulomb kernel cut off across the vacuum. The PAW files are Cu, Si_GW and H. Each energy is the difference of two self-consistent total energies, with and without the hole (ΔSCF). The hole is spherical and has no spin, and the rest of the core is frozen. The runs have no spin. The electron goes to the Fermi level. Our own classical correction, for a charge and its mirror image with the calculated dipole, takes out the repulsion of the hole's periodic images. Charges are Bader's, from critic2, and count the hole's own. They're only a rough guide to a shift, since a hole makes its atom's basin swell, and the border between two atoms of one element moves easily. So a species' gain of Bader electrons overstates what the hole draws from the slab, most of all where its atom is bonded to the surface. A bond here is a distance within about 0.4 Å of the sum of two covalent radii. For H that is 0.3 Å, so a line's fragment may be named without an H that bridges to the surface.", "scale": "The calculation gives only differences, so each functional is made to match one measured line of each element, which no shift depends on: Si 2p3/2 at 107.1 eV in SiH4 gas (our estimate from the 107.3 eV that Ozaki et al., 2016 give for Si 2p, which we take for the doublet's centre); Cu 2p3/2 at 932.7 eV from the Fermi level in copper (as given by the X-Ray Data Booklet).", "known_errors": "Our lab check was on faces of metals, clean and with atoms or small molecules. r²SCAN missed 19 measured shifts of the substrate's own top atoms by 0.07 eV on average, or 20% of their mean size (RPBE by 0.06 eV and PBEsol by 0.06 eV), and by 0.1 at most, and had the right sign in 15 of the 15 of 0.2 eV or more. It missed 34 binding energies by 0.20 eV on average, or 0.05% (RPBE by 0.26 eV and PBEsol by 0.27 eV), and by 0.7 at most. In a change of those from one species or surface to another it missed by 0.29 eV, or 23% of the changes' mean size. That met our own marks. It had no case like this one, with such a species on this sort of substrate, so these values' errors may be larger. On the molecules by which we chose the PAW files, r²SCAN's shifts differed on average from those of all-electron PySCF, whose whole core relaxes, by 0.18 eV for Si (7%; 6 molecules; 0.11 eV in the final-state part alone) and 0.09 eV for Cu (16%; 3 molecules; 0.10 eV in the final-state part alone). In tests on Al, Cu or Ru, a line moved by 0.02 eV on average and 0.07 at most with the holes twice as far apart, at the same coverage (6 holes, in PBEsol); by 0.01 eV on average and 0.02 at most with a finer k-mesh (6 holes, in PBEsol); by 0.04 eV on average and 0.14 at most with a cutoff of 600 eV and exact projectors (6 holes, in r²SCAN). At the top of a tall species the holes' distance moved one by 0.11 eV. No thicker slab of a metal was tested. No shift of a surface species from a free molecule was checked against measurements, and such a one also has the error of the face's vacuum level. The lines are for this coverage, and include the field of the species in the other cells. In three PBEsol tests outside metals, a quarter of the coverage moved a line by 0.14 to 0.37 eV, or 14 to 27% of the species' change to the vacuum level. A line also depends on its structure: bonds 0.02 Å shorter moved one molecule's Hf 4f by 0.22 eV.", "substrate": {"about": "Its own lines are of a hole in a supercell of 64 atoms of the bulk crystal, at the slab's calculated lattice. The scales' crystals have lattices of their own, so even a pure metal's line can differ a little from the one that sets its scale.", "binding_energy_eV": {"Cu 2p3/2": {"r²SCAN": 932.8, "RPBE": 932.81, "PBEsol": 932.81}}, "clean_face's_work_function_eV": {"r²SCAN": 4.85, "RPBE": 4.61, "PBEsol": 4.92}, "work_function_with_the_species_in_r²SCAN_eV": 4.79}, "lines": [{"line": "Si 2p3/2", "atom": "Si1", "which_is": "Si in SiH, bonded to H, and to 4 Cu of the surface", "atoms_like_it_with_itself": 1, "bond_lengths_ang": {"H": [1.49], "surface Cu": [2.19, 2.2, 2.42, 2.65]}, "height_over_the_clean_face's_outermost_heavy_atom_ang": 1.6, "binding_energy_eV": {"r²SCAN": 98.85, "RPBE": 98.97, "PBEsol": 99.11}, "shifts": [{"from": "free SiH4's Si bonded to 4 H", "eV": {"r²SCAN": -3.4, "RPBE": -3.53, "PBEsol": -3.07}, "initial-state_part_in_r²SCAN_eV": 1.06, "final-state_part_in_r²SCAN_eV": -4.46}], "in_r²SCAN": {"bader_charge_without_and_with_the_hole_e": [0.92, -0.03], "species'_gain_of_bader_electrons_with_the_hole": 1.6, "correction_for_the_hole's_images_already_included_eV": 0.0}}, {"line": "Cu 2p3/2", "atom": "Cu2", "which_is": "surface Cu bonded to H and 9 Cu, and to Si of the species", "atoms_like_it_with_itself": 1, "bond_lengths_ang": {"H": [1.72], "Cu": "2.51 to 2.70", "species Si": [2.65]}, "height_over_the_clean_face's_outermost_heavy_atom_ang": 0.2, "binding_energy_eV": {"r²SCAN": 932.71, "RPBE": 932.72, "PBEsol": 932.74}, "shifts": [{"from": "the substrate's own line", "eV": {"r²SCAN": -0.1, "RPBE": -0.09, "PBEsol": -0.07}, "initial-state_part_in_r²SCAN_eV": -0.08, "final-state_part_in_r²SCAN_eV": -0.02}], "in_r²SCAN": {"bader_charge_without_and_with_the_hole_e": [0.12, 0.62], "correction_for_the_hole's_images_already_included_eV": 0.0}}, {"line": "Cu 2p3/2", "atom": "Cu3", "which_is": "surface Cu bonded to 2 H and 9 Cu", "atoms_like_it_with_itself": 1, "bond_lengths_ang": {"H": [1.72, 1.73], "Cu": "2.50 to 2.59"}, "height_over_the_clean_face's_outermost_heavy_atom_ang": 0.1, "binding_energy_eV": {"r²SCAN": 932.83, "RPBE": 932.85, "PBEsol": 932.87}, "shifts": [{"from": "the substrate's own line", "eV": {"r²SCAN": 0.02, "RPBE": 0.04, "PBEsol": 0.06}, "initial-state_part_in_r²SCAN_eV": 0.05, "final-state_part_in_r²SCAN_eV": -0.03}], "in_r²SCAN": {"bader_charge_without_and_with_the_hole_e": [0.17, 0.68], "correction_for_the_hole's_images_already_included_eV": 0.0}}, {"line": "Cu 2p3/2", "atom": "Cu4", "which_is": "surface Cu bonded to 9 Cu, and to Si of the species", "atoms_like_it_with_itself": 1, "bond_lengths_ang": {"Cu": "2.50 to 2.59", "species Si": [2.42]}, "height_over_the_clean_face's_outermost_heavy_atom_ang": 0.1, "binding_energy_eV": {"r²SCAN": 932.69, "RPBE": 932.71, "PBEsol": 932.71}, "shifts": [{"from": "the substrate's own line", "eV": {"r²SCAN": -0.11, "RPBE": -0.1, "PBEsol": -0.1}, "initial-state_part_in_r²SCAN_eV": -0.1, "final-state_part_in_r²SCAN_eV": -0.01}], "in_r²SCAN": {"bader_charge_without_and_with_the_hole_e": [-0.03, 0.48], "correction_for_the_hole's_images_already_included_eV": 0.0}}, {"line": "Cu 2p3/2", "atom": "Cu5", "which_is": "surface Cu bonded to 9 Cu, and to Si of the species", "atoms_like_it_with_itself": 2, "bond_lengths_ang": {"Cu": "2.41 to 2.83", "species Si": [2.2]}, "height_over_the_clean_face's_outermost_heavy_atom_ang": -0.1, "binding_energy_eV": {"r²SCAN": 933.09, "RPBE": 933.1, "PBEsol": 933.11}, "shifts": [{"from": "the substrate's own line", "eV": {"r²SCAN": 0.28, "RPBE": 0.29, "PBEsol": 0.3}, "initial-state_part_in_r²SCAN_eV": 0.42, "final-state_part_in_r²SCAN_eV": -0.14}], "in_r²SCAN": {"bader_charge_without_and_with_the_hole_e": [-0.19, 0.36], "correction_for_the_hole's_images_already_included_eV": 0.0}}, {"line": "Cu 2p3/2", "atom": "Cu6", "which_is": "surface Cu bonded to H and 9 Cu", "atoms_like_it_with_itself": 6, "bond_lengths_ang": {"H": [1.73], "Cu": "2.47 to 2.58"}, "height_over_the_clean_face's_outermost_heavy_atom_ang": 0.0, "binding_energy_eV": {"r²SCAN": 932.67, "RPBE": 932.69, "PBEsol": 932.69}, "shifts": [{"from": "the substrate's own line", "eV": {"r²SCAN": -0.14, "RPBE": -0.12, "PBEsol": -0.12}, "initial-state_part_in_r²SCAN_eV": -0.17, "final-state_part_in_r²SCAN_eV": 0.03}], "in_r²SCAN": {"bader_charge_without_and_with_the_hole_e": [0.07, 0.56], "range_of_the_like_atoms'_initial-state_shifts_from_this_one_eV": [-0.07, 0.02], "correction_for_the_hole's_images_already_included_eV": 0.0}}], "agreement_of_the_functionals": {"shifts_whose_sign_they_agree_on": 4, "shifts_whose_sign_they_disagree_on": 0, "other_shifts_within_0.1_eV_of_zero_in_one_or_more": 2, "their_mean_span": "0.09 eV, or 14% of the shifts' mean size"}, "clean_face's_top_atoms'_binding_energies_in_r²SCAN_eV": ["Cu bonded to 9 Cu, 0.0 Å deep: 932.48", "Cu bonded to 12 Cu, 2.0 Å deep: 932.77"], "structure": {"about": "In Å, with z along the outward normal. The atoms with lines are numbered, and the rest of the species and the slab's nearest atoms follow.", "cell_ang": [[10.07, 0.0, 0.0], [-5.035, 8.721, 0.0], [0.0, 0.0, 20.0]], "atoms": ["Si1 0.00 0.00 0.00", "Cu2 1.97 -1.11 -1.38", "Cu3 4.55 -1.16 -1.50", "Cu4 -1.63 0.99 -1.48", "Cu5 0.89 1.14 -1.66", "Cu6 5.86 1.00 -1.55", "H 0.00 -0.03 1.49", "H 3.28 -1.89 -0.59", "H 5.83 -0.44 -0.60", "Cu -0.51 -1.32 -1.68", "Cu 2.09 1.76 -3.65", "Cu 2.09 3.22 -1.55", "Cu 3.33 1.05 -1.62", "Cu -0.45 1.73 -3.65", "Cu 7.09 -1.15 -1.53", "Cu -0.47 3.20 -1.60", "Cu 3.30 -3.32 -1.56", "Cu 4.63 3.17 -1.62", "Cu 7.13 1.71 -3.60", "Cu 7.12 3.18 -1.60", "Cu 4.61 1.71 -3.63", "Cu 0.82 -0.45 -3.64", "Cu 3.32 -0.46 -3.61", "Cu 5.83 -0.46 -3.63", "Cu 5.84 -3.37 -1.57", "Cu 4.61 -2.62 -3.61", "Cu 0.80 -3.40 -1.61", "Cu -1.71 -0.44 -3.63", "Cu 2.06 -2.60 -3.63", "Cu 0.81 3.91 -3.64", "Cu 0.83 -4.81 -3.64"]}, "run_times": ["the ground state of a slab in VASP, in PBEsol and then RPBE and then r²SCAN (69 atoms): 1,447 s on 16 vCPUs (Intel Xeon).", "a core hole of a slab in VASP, in PBEsol and then RPBE and then r²SCAN, 6 runs (69 atoms): 1,273 to 1,723 s each on 16 vCPUs (AMD EPYC)."]}